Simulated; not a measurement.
{"formula": "Ca2NbMoO6", "space_group": "C2/m", "property": "Bader charges", "method": {"name": "r²SCAN+U (U = 2.7 eV on Mo), with Bader's analysis of the density", "program": "our DFT code", "known_error": "In our tests on over 100 crystals, our DFT code's and VASP's mean charges of an element differed by 0.01 e in the median, and by about 0.3 e at most, in perchlorates, where our DFT code's match a calculation with all the electrons."}, "notes": ["A Bader charge is not an oxidation state: in a salt it's usually smaller, and in an alloy it also counts how the atoms share the space.", "Our own script averages the atoms' charges, and gives any maximum of the density on a bond between two like atoms of a non-metal or metalloid to those atoms.", "The remaining notes are on the crystal's structure and ground state.", "A non-collinear magnetic order, of which none was calculated, may be lower.", "The gap in r²SCAN+U may be too narrow, but a U on Mo or W can also open a gap in a crystal that is really a metal.", "r²SCAN+U can choose the wrong magnetic order, or give one to a crystal that really has none."], "values": {"mean_charges_e": {"Ca": 1.61, "Nb": 2.83, "Mo": 2.0, "O": -1.34}, "mean_basin_volumes_Å3": {"Ca": 12.0, "Nb": 8.8, "Mo": 12.0, "O": 13.2}}, "structure": {"cell": {"a": 9.619, "b": 5.617, "c": 5.599, "beta": 125.11}, "sites": [["Ca", "4i", 0.2505, 0, 0.772], ["Nb", "2a", 0, 0, 0], ["Mo", "2d", 0, 0.5, 0.5], ["O", "4i", 0.2403, 0, 0.3474], ["O", "8j", 0.0598, 0.2451, 0.8186]], "relaxed_in": "r²SCAN+U (U = 2.7 eV on Mo)", "starting_structure": "a calculated one from the Alexandria database"}, "ground_state": {"method": "r²SCAN+U", "program": "our DFT code", "energy_above_hull_meV_per_atom": 0, "magnetic_order": "antiferromagnetic"}, "run_times": {"this_property": ["Our DFT code, r²SCAN+U single point with Bader charges (20 atoms, 150 k-points, spin-polarised): 53 s on 16 vCPUs (AMD EPYC)."]}}